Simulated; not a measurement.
{"formula": "TlCdSF", "space_group": "R-3m", "property": "relaxed structure and formation energy", "method": {"name": "r²SCAN+rVV10", "program": "our DFT code", "known_error": "On layered crystals in our tests, it missed measured formation enthalpies by 0.08 eV per atom and volumes by 1.9% on average. Its competing phases and elements may have used any of our builds. Put on one zero, their energies agreed within 0.13 meV per atom in nine of ten, but about one magnetic run in fifty ended in another state."}, "notes": ["A learned potential took the relaxation's first steps, and DFT finished it. No distortion of lower symmetry was looked for, except any that an order of spins or orbitals brings, so the crystal may be unstable against one.", "The values with spin–orbit coupling rest on a further run, with no atom moved. All the others leave it out. In our tests on six compounds, our DFT code and VASP differed by 0.01 eV per atom on average in the coupling's effect on the formation energy.", "The hull is built from a list of measured and predicted phases of these elements, in the same method. Most of those were relaxed by a learned potential and then loosely by DFT, which in a few left the potential's cell as it was.", "Without spin–orbit coupling, which lowers free atoms of Tl, Pb, Bi and Po, the cohesive energy is too high.", "Our list of phases has no other structure of this formula, so none was compared.", "Without spin–orbit coupling, the gap in r²SCAN+rVV10 of a halide of Tl or Pb is typically about 10% too narrow."], "structure": {"cell": {"a": 4.312, "c": 35.591}, "sites": [["Tl", "6c", 0, 0, 0.1226], ["Cd", "6c", 0, 0, 0.2988], ["S", "6c", 0, 0, 0.3768], ["F", "6c", 0, 0, 0.1911]], "relaxed_in": "r²SCAN+rVV10", "before_relaxation": {"source": "a calculated one from the Open Quantum Materials Database", "space_group": "R-3m", "cell": {"a": 4.347, "c": 34.605}, "sites": [["Tl", "6c", 0, 0, 0.1214], ["Cd", "6c", 0, 0, 0.2984], ["S", "6c", 0, 0, 0.3784], ["F", "6c", 0, 0, 0.1938]]}}, "values": {"formation_energy_eV_per_atom": -1.24, "energy_above_hull_meV_per_atom": 98, "cohesive_energy_eV_per_atom": 3.15, "band_gap_eV": 1.79, "gap_is_direct": true, "least_direct_gap_eV": 1.79, "density_g_per_cm3": 6.4, "volume_Å3_per_atom": 23.87, "magnetic_order": "none", "formation_energy_with_spin_orbit_eV_per_atom": -1.196, "band_gap_with_spin_orbit_eV": 1.79, "least_direct_gap_with_spin_orbit_eV": 1.79, "dimensions_of_bonding": 2, "is_polar": false, "nearest_neighbours_Å": {"Tl–F": 2.44, "Cd–S": 2.51}, "neighbours": {"Tl": "4 F (1 at 2.44 and 3 at 2.58 Å) [TlF₄, all to one side, with angles of 74 and 113°]", "Cd": "4 S (3 at 2.51 and 1 at 2.78 Å) [CdS₄, with angles of 97 and 118°]", "S": "4 Cd (3 at 2.51 and 1 at 2.78 Å)", "F": "4 Tl (1 at 2.44 and 3 at 2.58 Å)"}, "shortest_distances_of_other_pairs_Å": {"Cd–Cd": 3.5}, "lowest_mixture_of_other_formulas": [{"formula": "CdS", "space_group": "P6_3mc", "share_of_atoms": 0.5, "formation_energy_eV_per_atom": -0.786, "structure_is_from": "the Materials Project"}, {"formula": "TlF", "space_group": "Pbcm", "share_of_atoms": 0.5, "formation_energy_eV_per_atom": -1.889, "structure_is_from": "the Materials Project"}], "energy_above_that_mixture_meV_per_atom": 98}, "notes_on_the_results": {"notes": ["Through its 4 F, Tl shares edges with 3 Tl, and corners with 6 Tl (Tl–F–Tl 113°). Through its 4 S, Cd shares edges with 3 Cd, and corners with 6 Cd (Cd–S–Cd 118°).", "The strongest bonds, judged by their lengths, form layers, and the shortest contact between those is Tl–S at 3.76 Å.", "The formation energy is relative to hcp Tl, hcp Cd, orthorhombic S₈ and F₂ molecules.", "No moments survive from a start with parallel spins.", "The band gap is direct, at Γ."]}, "run_times": {"relaxation_and_ground_state": ["The learned potential PET-MAD, first guess at the structure, which DFT may not use (8 atoms): 12 s on 4 vCPUs (AMD EPYC).", "Our DFT code, r²SCAN+rVV10 single point, 2 runs (8 atoms): 4 s (49 k-points) and 8 s (64 k-points, spin-polarised) on 4 vCPUs (AMD EPYC).", "Our DFT code, r²SCAN+rVV10 relaxation (8 atoms, 64 k-points, 8 steps): 15 s on 4 vCPUs (AMD EPYC).", "Our DFT code, r²SCAN+rVV10 relaxation (8 atoms, 242 k-points, 2 steps): 8 s on 16 vCPUs (Intel Xeon).", "Our DFT code, r²SCAN+rVV10 single point with band energies, 4 runs (8 atoms, 64 k-points): from 6 s (bands at 15 k-points) to 8 s (bands at 48 k-points) on 4 vCPUs (AMD EPYC), summing to 27 s.", "Our DFT code, r²SCAN+rVV10+SOC single point with band energies (8 atoms, 49 k-points, bands at 10 k-points): 4 s on 16 vCPUs (AMD EPYC).", "Together these used 7.6 vCPU-minutes."]}}